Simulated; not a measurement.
{"material": "amorphous Si₅₇Mg₄₃ oxynitride with 56% N", "family": "silicate glasses and oxynitrides", "design": {"base": "Si", "second": "Mg", "second_percent": 43, "third": null, "third_percent": 0, "fourth": null, "fourth_percent": 0, "nitrogen": 56}, "nominal_atomic_percent": {"Mg": 19.31, "N": 30.85, "O": 24.24, "Si": 25.6}, "method": "One cell of this glass, which learned potentials quenched from the melt and DFT then relaxed. One cell's values scatter about the glass's. Springs kept the hot anions from pairing. So fast a quench leaves more disorder than a real glass has, and the composition may really crystallise or unmix. VASP then calculated the cells in r²SCAN+rVV10 at one k-point, without spin. A cell counts as relaxed if no force is over 0.15 eV/Å. A learned potential proposes how the ions follow a strain or a field, and directions in which it slides are pinned. That can leave one cell's modulus a fifth too high. The moduli are Voigt's averages, an upper bound. Neighbours are counted within 1.32 times the cation's usual distance to its three nearest anions, and their means are over the cations. The mean bond length averages each kind of bond's median. The formation energy is from the elements' crystals and molecules, whose runs had their own cutoff and k-meshes, with no correction. The electrons' responses are plain r²SCAN's. The spectrum is of independent electrons on a finer mesh, with the empty bands raised by HSE06's shift. Tauc's line is fitted where α is 30,000 to 200,000 per cm, and no gap is given where it ends well below the cells' lowest transitions. The index is at 633 nm, from ε∞ in a finite field, with that spectrum's dispersion.", "check_against_measurements": {"summary": "Against measurements on dense films and bulk glasses of oxides and oxynitrides, this method's mean error, and its root-mean-square error in a change, were: density 1% low and 5% (45 cases); Young's modulus 18% low and 21% (29 cases); index 1% high and 3% (34 cases); dielectric constant κ 3% low and 37% (76 cases); Tauc gap 13% low and 23% (31 cases, and 1 with no value). Over amorphous materials of all sorts, they were 1% high and 2% for 50 bond lengths, and 1% high and 13% for 53 coordination numbers. No formation energy or thermal conductivity was compared.", "properties": {"density": {"bar": "met", "least_change_taken_as_resolved": "12%"}, "Young's modulus": {"bar": "missed, with an error in a change of 21% (23% among films), against a bar of 11% and 64% for predicting no change", "least_change_taken_as_resolved": "26%"}, "refractive index": {"bar": "missed, with an error in a change of 4.1% among films, against a bar of 3.5% and 19% for predicting no change", "least_change_taken_as_resolved": "7%"}, "dielectric constant κ": {"bar": "missed, with an error in a change of 37% (45% among films), against a bar of 15% and 90% for predicting no change", "least_change_taken_as_resolved": "45%"}, "Tauc gap": {"bar": "missed, with an error in a change of 23%, against a bar of 9% and 39% for predicting no change", "least_change_taken_as_resolved": "26%"}, "mean bond length": {"bar": "missed, with an error in a change of 2.7% among films, against a bar of 2% and 22% for predicting no change", "least_change_taken_as_resolved": "4%"}, "mean coordination number": {"bar": "missed, with an error in a change of 13% (15% among films), against a bar of 10% and 69% for predicting no change", "least_change_taken_as_resolved": "17%"}}}, "atoms_in_the_cell": {"Mg": 19, "N": 30, "O": 24, "Si": 25}, "density_g_per_cm3": 2.885, "youngs_modulus_gpa": 167.955, "mean_coordination": 4.318, "mean_bond_length_angstrom": 1.888, "formation_energy_ev_per_atom": -1.925, "static_dielectric_constant": 8.897, "refractive_index": 1.828, "tauc_gap_ev": 4.594, "bulk_modulus_gpa": 111.354, "shear_modulus_gpa": 67.256, "electronic_dielectric_constant": 3.26, "hse06_gap_between_levels_at_gamma_ev": 3.999, "failures": [], "structure_from_the_learned_potential": {"cubic_cell_side_angstrom": 10.435, "positions_angstrom": {"Mg": [[1.145, 10.183, 9.75], [4.855, 4.639, 3.108], [5.649, 6.648, 8.644], [0.608, 0.391, 2.5], [0.376, 3.234, 2.829], [7.91, 1.908, 9.959], [2.102, 5.745, 3.9], [8.88, 0.098, 7.168], [0.651, 2.291, 8.584], [2.534, 0.825, 6.809], [8.456, 6.851, 7.943], [4.136, 8.225, 3.238], [3.075, 5.044, 0.929], [7.276, 6.119, 4.55], [1.035, 8.732, 7.262], [6.071, 0.999, 7.748], [3.39, 3.759, 8.808], [7.576, 8.848, 2.405], [0.387, 0.941, 5.44]], "N": [[2.051, 1.852, 2.403], [2.967, 4.736, 5.489], [3.694, 3.065, 0.314], [7.095, 0.242, 3.58], [1.807, 2.363, 4.981], [5.277, 8.757, 1.65], [4.685, 2.351, 3.956], [6.05, 2.743, 9.269], [4.76, 4.902, 7.669], [7.835, 8.322, 4.539], [9.844, 5.743, 9.149], [0.586, 0.405, 7.568], [8.708, 6.191, 5.966], [5.863, 1.373, 1.352], [7.962, 5.601, 2.676], [5.698, 4.858, 4.954], [7.372, 5.027, 8.254], [2.668, 9.036, 9.162], [0.034, 4.713, 1.448], [0.384, 7.424, 5.339], [0.075, 5.02, 3.984], [5.083, 9.176, 4.762], [1.496, 6.901, 0.464], [7.156, 2.705, 3.881], [4.083, 6.745, 10.053], [5.507, 9.887, 9.653], [2.095, 7.832, 3.16], [1.648, 4.595, 9.481], [0.587, 4.666, 6.706], [2.54, 9.096, 5.832]], "O": [[7.834, 0.305, 8.837], [4.425, 6.35, 2.257], [9.558, 1.657, 2.954], [7.896, 9.419, 0.604], [4.144, 0.51, 7.738], [2.944, 4.207, 2.906], [9.27, 8.58, 7.053], [6.21, 2.792, 6.63], [0.538, 9.876, 4.191], [1.394, 1.577, 10.27], [8.07, 4.212, 0.276], [8.973, 1.298, 5.499], [9.24, 2.95, 8.923], [3.512, 0.346, 0.798], [4.707, 8.4, 7.534], [4.24, 6.901, 5.609], [0.755, 9.417, 1.174], [5.88, 4.054, 1.454], [2.342, 2.784, 7.494], [6.95, 10.291, 6.39], [9.989, 7.307, 2.3], [6.483, 6.427, 0.568], [7.174, 7.982, 8.817], [1.71, 6.89, 8.166]], "Si": [[5.982, 3.196, 5.022], [9.674, 5.682, 2.614], [0.892, 5.426, 8.197], [5.057, 10.25, 0.825], [6.696, 9.589, 4.956], [2.911, 2.637, 3.651], [8.345, 1.469, 4.036], [1.005, 7.931, 1.79], [5.05, 7.183, 0.965], [10.251, 5.69, 5.507], [8.653, 4.451, 9.174], [2.573, 7.411, 9.594], [1.452, 8.58, 4.589], [7.202, 9.388, 9.603], [6.04, 1.572, 3.086], [4.178, 9.568, 8.599], [4.137, 8.499, 5.962], [4.404, 5.329, 6.033], [9.103, 7.84, 5.585], [2.666, 1.78, 0.825], [0.555, 5.452, 0.088], [6.143, 3.924, 7.969], [7.185, 5.121, 1.295], [5.354, 2.798, 0.4], [1.939, 3.631, 6.133]]}}, "structure_relaxed_by_dft": {"cubic_cell_side_angstrom": 10.425, "positions_angstrom": {"Mg": [[1.12, 10.174, 9.73], [4.834, 4.631, 3.114], [5.655, 6.636, 8.645], [0.591, 0.378, 2.497], [0.378, 3.228, 2.82], [7.907, 1.914, 9.957], [2.086, 5.74, 3.89], [8.867, 0.105, 7.16], [0.651, 2.288, 8.568], [2.538, 0.83, 6.798], [8.452, 6.852, 7.938], [4.141, 8.204, 3.249], [3.074, 5.035, 0.929], [7.259, 6.126, 4.544], [1.033, 8.726, 7.256], [6.068, 1.004, 7.737], [3.392, 3.754, 8.806], [7.561, 8.852, 2.408], [0.39, 0.938, 5.444]], "N": [[2.04, 1.833, 2.403], [2.958, 4.757, 5.481], [3.683, 3.056, 0.324], [7.094, 0.245, 3.574], [1.808, 2.364, 4.98], [5.285, 8.744, 1.657], [4.679, 2.352, 3.954], [6.034, 2.738, 9.256], [4.747, 4.908, 7.668], [7.828, 8.319, 4.539], [9.834, 5.737, 9.136], [0.586, 0.406, 7.556], [8.694, 6.185, 5.964], [5.86, 1.365, 1.351], [7.948, 5.59, 2.676], [5.694, 4.852, 4.96], [7.363, 5.026, 8.24], [2.662, 9.034, 9.148], [0.033, 4.707, 1.444], [0.383, 7.406, 5.331], [0.071, 5.003, 3.982], [5.072, 9.206, 4.758], [1.497, 6.897, 0.464], [7.154, 2.708, 3.876], [4.076, 6.74, 10.044], [5.503, 9.868, 9.649], [2.096, 7.822, 3.153], [1.654, 4.596, 9.476], [0.587, 4.649, 6.702], [2.537, 9.085, 5.825]], "O": [[7.825, 0.314, 8.833], [4.425, 6.338, 2.26], [9.546, 1.652, 2.93], [7.902, 9.411, 0.607], [4.15, 0.507, 7.717], [2.926, 4.193, 2.9], [9.27, 8.577, 7.047], [6.196, 2.787, 6.627], [0.534, 9.861, 4.195], [1.386, 1.574, 10.253], [8.062, 4.202, 0.273], [8.972, 1.306, 5.487], [9.237, 2.947, 8.91], [3.512, 0.34, 0.801], [4.703, 8.383, 7.529], [4.267, 6.911, 5.572], [0.747, 9.404, 1.168], [5.868, 4.04, 1.462], [2.355, 2.787, 7.487], [6.952, 10.291, 6.388], [9.985, 7.288, 2.303], [6.469, 6.403, 0.554], [7.172, 7.975, 8.805], [1.705, 6.885, 8.156]], "Si": [[5.98, 3.193, 5.014], [9.657, 5.665, 2.615], [0.893, 5.415, 8.189], [5.056, 10.234, 0.832], [6.692, 9.592, 4.953], [2.902, 2.622, 3.644], [8.34, 1.472, 4.025], [1.006, 7.919, 1.788], [5.045, 7.174, 0.965], [10.234, 5.672, 5.503], [8.643, 4.448, 9.157], [2.572, 7.411, 9.583], [1.452, 8.562, 4.586], [7.198, 9.382, 9.595], [6.036, 1.572, 3.084], [4.176, 9.559, 8.591], [4.139, 8.504, 5.955], [4.4, 5.339, 6.028], [9.094, 7.831, 5.581], [2.657, 1.768, 0.826], [0.551, 5.451, 0.086], [6.129, 3.925, 7.962], [7.173, 5.107, 1.294], [5.343, 2.787, 0.402], [1.944, 3.635, 6.127]]}}, "run_times": ["melt and quench on the learned potential PET-MAD-S 1.6 (with VASP's single points, to correct its pressure), 6 runs (96 to 102 atoms): 2,507 to 6,013 s each on 4 vCPUs (AMD EPYC, Intel Xeon).", "r²SCAN+rVV10 relaxation in VASP, 6 runs (96 to 102 atoms): 176 to 245 s each on 16 vCPUs (AMD EPYC, Intel Xeon).", "r²SCAN response to a field in VASP, 4 runs (98 to 102 atoms): 455 to 607 s each on 16 vCPUs (AMD EPYC, Intel Xeon).", "r²SCAN+rVV10 force constants in VASP, 4 runs (98 to 102 atoms): 355 to 743 s each on 16 vCPUs (AMD EPYC, Intel Xeon).", "r²SCAN+rVV10 elastic constants in VASP, 6 runs (96 to 102 atoms): 442 to 773 s each on 16 vCPUs (AMD EPYC, Intel Xeon).", "HSE06 levels in VASP, 4 runs (98 to 102 atoms): 70 to 137 s each on 16 vCPUs (AMD EPYC, Intel Xeon).", "r²SCAN optical spectrum in VASP, 4 runs (98 to 102 atoms): 234 to 332 s each on 16 vCPUs (AMD EPYC, Intel Xeon)."]}